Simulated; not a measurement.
{"formula": "In8Ga2Bi", "space_group": "C2/m", "property": "plasma frequency and Fermi velocity", "method": {"name": "r²SCAN", "program": "The DFT code and BoltzTraP2 26.3.1", "known_error": "In our tests on 28 metals, its plasma frequencies missed the measured ones by 13% in the median and were mostly too high, most of all in the magnets Fe and FeSn, at 1.7 and 2.6 times the measured."}, "notes": ["BoltzTraP2 interpolated the bands from 4201 irreducible k-points. The sums over the Fermi surface are at 300 K, without spin–orbit coupling. The plasma frequency is Drude's, unscreened. All electrons are taken to have one mean free path λ, which isn't calculated. Correlations that make electrons heavier are left out."], "structure": {"cell": {"a": 16.035, "b": 6.297, "c": 5.759, "beta": 102.18}, "sites": [["In", "4i", 0.2091, 0, 0.0505], ["In", "4i", 0.4011, 0, 0.9677], ["In", "8j", 0.0964, 0.251, 0.5449], ["Ga", "4i", 0.2524, 0, 0.5626], ["Bi", "2a", 0, 0, 0]], "relaxed_in": "r²SCAN", "starting_structure": "a calculated one from the Alexandria database"}, "values": {"plasma_frequency_eV": 6.57, "rms_fermi_velocity_1e5_m_per_s": 9.94, "resistivity_times_mean_free_path_1e-16_ohm_m2": 12.1, "lowest_plasma_frequency_eV": 6.39, "highest_plasma_frequency_eV": 6.82, "resistivity_times_mean_free_path_along_best_axis_1e-16_ohm_m2": 11.3, "resistivity_times_mean_free_path_along_worst_axis_1e-16_ohm_m2": 12.7}, "ground_state": {"method": "r²SCAN", "program": "dft", "energy_above_hull_meV_per_atom": 91, "magnetic_order": "none"}, "notes_on_the_results": {"notes": ["The plasma frequency is 6.82 eV at 13° from c, 6.48 along b and 6.39 at 13° from the normal to the bc plane, with a root mean square of 6.57. On their own k-mesh, these sums have 0.43 states per eV and atom at the Fermi level.", "The resistivity times λ is 11.3 × 10⁻¹⁶ Ω m² at 24° from c, 12.3 along b and 12.7 at 15° from [101], with a harmonic mean of 12.1."]}, "run_times": {"this_property": ["r²SCAN single point with band energies, 11 runs (11 atoms, 160 k-points): from 11 s (bands at 85 k-points) to 78 s (bands at 1,514 k-points) on 16 vCPUs (AMD EPYC), summing to 7.1 min.", "BoltzTraP2, band interpolation and Boltzmann transport, 4 runs (11 atoms): from 11 s (8 bands, 85 irreducible k-points) to 36 s (9 bands, 1,514 irreducible k-points) on 4 vCPUs (AMD EPYC), summing to 78 s.", "BoltzTraP2, band interpolation and Boltzmann transport (11 atoms, 9 bands, 4,201 irreducible k-points): 2.2 min on 32 vCPUs (AMD EPYC).", "Together these used 3.1 vCPU-hours."]}}